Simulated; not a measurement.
{"film": "amorphous In–Ga oxide (In:Ga = 1:1)", "defect": "one H in an oxygen vacancy", "method": "Plane-wave PAW DFT in VASP 6.6.1, with the potentials In_d, Ga_d_GW, Zn, O and H, at 450 eV, in a periodic amorphous cell of about 72 metal atoms, made self-consistent at the one k-point (¼, ¼, ¼). Each run begins with a rough one in PBEsol, which in a charged cell gives a BRMIX warning, as it starts from neutral atoms. Every run is a single point at a structure that r²SCAN relaxed in our DFT code, in a cell that a learned potential had quenched. A defect's structure is a minimum from a search about one site. It needn't be the lowest there, nor its charge the stable one. The cell has one defect for about 100 O, and a uniform background cancels any charge. Its O are matched to the perfect film's by the least movement, which also names any vacant site, and a distance from the defect is from the nearest of that site and its H. r²SCAN and LAK are meta-GGAs, and HSE06 is a screened hybrid. A hyperfine coupling, as ESR or ENDOR sees it, is between the cell's one unpaired electron and a nucleus, with the atoms at rest, scalar relativity and no spin–orbit coupling. It has an isotropic (Fermi contact) part and a dipolar one, and its principal values include both. The core's polarisation is included for O, and left out for the metals. The nuclear g-factors are 5.586 for ¹H, −0.758 for ¹⁷O, 1.231 for ¹¹⁵In, 1.344 for ⁶⁹Ga and 0.350 for ⁶⁷Zn, from PySCF's table. An atom's spin is that within its own sphere, so the atoms' spins add up to less than one, and H's small sphere holds only about 37% of a neutral H atom's. The spread is the share of the atoms over which the spin lies, by the participation ratio of their spins' sizes. The pattern's standard deviation is that in field of all the ESR lines together, resolved splittings included, from the couplings of all the cell's In, Ga and H, taken as those isotopes, over all directions, at a g of 2 and in a much greater field. It isn't one line's width, and where one nucleus gives most of it, ESR may see separate lines. In, Ga and Zn count as bonded to O within 2.65, 2.35 and 2.5 Å, and to H within 2.45, 2.2 and 2.25, and H to O within 1.3.", "film's_making": "The film is modelled by 8 cubic, periodic and stoichiometric cells of 180 atoms, with no surface and no hydrogen of their own. A learned potential cooled each from a melt, at 10 K/ps from 1,900 to 700 K, at no pressure. r²SCAN relaxed the cells to zero pressure, though a cube keeps a shear stress of about 1 GPa, and aged them: it put a vacancy (neutral, and +2) or a proton at each O, or a hydride beside each metal atom, relaxed, undid that and relaxed again, and kept any form that was over 0.04 eV lower with no O–O or metal–metal bond. A wider search can still find lower ones. A sputtered or ALD film isn't made so, and its structure may differ.", "known_errors": "Such a form is almost never the stable one, and many sites have none. Of about 2,100, 99% lay over the mean of the two neighbouring charges in HSE06, and a neutral H atom by 1.7 to 3.2 eV. In eight small radicals in r²SCAN, each element's largest principal values were on average within 3% of those of PySCF with all electrons. In another, whose spin lies in a p orbital of O, r²SCAN's isotropic part there was 50% too large, and HSE06's 4%. At a Zn with spin in its d shell, the core's term that is left out can exceed the isotropic coupling. In six defects' cells in r²SCAN, four k-points moved the largest isotropic coupling by at most 3%, though in three the gap closed, so a larger cell, which wasn't tried, might not hold the electron so. LAK's and HSE06's values are at r²SCAN's structure, and would differ at their own. No second code has repeated a film.", "lab_check": "Against the largest principal values at ten nuclei, of interstitial Zn in ZnSe, H in CaF₂, muonium in MgO and the radicals ZnH, GaO and InO, HSE06's median miss was 5%, with eight within 30%, which passes our bars of 15% and three quarters. r²SCAN's was 5%, and LAK's 6%. But the only Ga and In among them, in GaO and InO, were 46 and 68% too small in HSE06, 30 and 44% in r²SCAN, and 10 and 12% in LAK. We found no measured coupling of a vacancy, or in a film.", "series": "Hyperfine couplings: single H atoms in oxygen vacancies in amorphous In–Ga oxide (In:Ga = 1:1)", "cell": {"name": "cell 8, site 73", "atoms_with_no_defect": "In36 Ga36 O108", "side_Å": 13.16, "film's_density_g/cm³": 6.02}, "charge": "0", "hydrogen_is": "H on metal", "metals_about_the_vacant_site_in_the_perfect_film": "In2Ga", "atoms_within_4_Å_of_the_defect_or_described_below,_by_their_numbers_in_this_cell,_xyz_in_Å": "the vacant site: 0.11 0.09 -0.27; H 179: 0.00 0.00 0.00; Ga 62: 0.39 -0.16 1.52; In 12: -2.06 -0.35 -0.93; In 16: 1.36 -0.28 -2.57; O 162: -2.56 0.61 0.82; O 161: -0.95 -1.21 -2.50; O 166: 2.26 -0.13 1.72; O 170: -0.51 0.92 2.71; O 89: -1.75 -2.44 -0.09; O 99: 0.14 -1.65 2.55; O 106: 1.45 -2.80 0.02; O 96: -1.86 1.68 -2.18; O 121: 2.49 2.43 0.12; O 176: -0.10 3.36 0.56; In 5: -0.28 -3.22 1.28; In 2: -1.51 2.54 1.93; O 95: 3.33 0.21 -1.90; Ga 64: 2.74 1.63 1.80; In 35: -1.24 3.44 -1.15; In 8: 3.23 -1.90 0.65; Ga 46: 3.42 1.92 -1.37; In 30: -1.25 -3.36 -2.05; In 13: 1.10 0.47 -6.24; O 91: 0.89 1.42 -4.19", "about_this_form": ["In r²SCAN this form's highest filled level lies over the conduction edge or within 0.3 eV of it, so in a larger cell the band may take its electrons."], "electrons": "one more than O²⁻, OH⁻, H⁻ and H₂ need", "spin's_spread": {"r²SCAN": 0.028, "LAK": 0.026, "HSE06": 0.022}, "atom_with_the_most_spin_in_its_sphere": {"r²SCAN": "In 16", "LAK": "In 16", "HSE06": "In 16"}, "nuclei,_which_are_any_H_and_the_atoms_with_the_most_spin_or_contact_density": [{"nucleus": "¹H of atom 179", "neighbours_(and_how_many_O_each_metal_has)": "Ga at 1.58 Å (3 O), In at 2.29 Å (5 O); nearest O at 2.75 and 2.84 Å", "spin_in_s,_p_and_d": {"r²SCAN": "0.004 0.001 0.000", "LAK": "0.004 0.001 0.000", "HSE06": "0.003 0.001 0.000"}, "isotropic_coupling_MHz": {"r²SCAN": 16.9, "LAK": 15.7, "HSE06": 12.1}, "principal_values_MHz": {"r²SCAN": [12.6, 12.8, 25.4], "LAK": [11.1, 11.3, 24.8], "HSE06": [7.3, 7.6, 21.4]}}, {"nucleus": "¹¹⁵In of atom 16", "neighbours": "O at 2.05, 2.14, 2.39 and 2.49 Å; nearest metal Ga at 3.24 Å", "from_the_defect_Å": 2.65, "in_the_perfect_film": "O at 2.05, 2.11, 2.13, 2.15 and 2.37 Å; nearest metal In at 3.26 Å", "moved_from_there_Å": 1.21, "spin_in_s,_p_and_d": {"r²SCAN": "0.225 0.062 -0.002", "LAK": "0.243 0.065 -0.006", "HSE06": "0.268 0.060 0.001"}, "isotropic_coupling_MHz": {"r²SCAN": 7311, "LAK": 7738, "HSE06": 7826}, "principal_values_MHz": {"r²SCAN": [7249, 7251, 7432], "LAK": [7666, 7672, 7877], "HSE06": [7758, 7764, 7955]}}, {"nucleus": "¹⁷O of atom 95", "neighbours_(and_how_many_O_each_metal_has)": "Ga at 1.80 Å (4 O), Ga at 2.08 Å (5 O), In at 2.14 Å (4 O)", "from_the_defect_Å": 3.62, "in_the_perfect_film": "Ga at 1.79 Å (4 O), In at 2.13 Å (5 O), Ga at 2.16 Å (5 O)", "moved_from_there_Å": 0.32, "spin_in_s,_p_and_d": {"r²SCAN": "0.010 0.068 0.000", "LAK": "0.011 0.075 0.000", "HSE06": "0.011 0.070 0.000"}, "isotropic_coupling_MHz": {"r²SCAN": -94, "LAK": -97, "HSE06": -99}, "principal_values_MHz": {"r²SCAN": [-80, -81, -121], "LAK": [-84, -84, -124], "HSE06": [-84, -84, -128]}}, {"nucleus": "¹⁷O of atom 91", "neighbours_(and_how_many_O_each_metal_has)": "Ga at 1.93 Å (4 O), Ga at 1.98 Å (5 O), In at 2.26 Å (5 O), In at 2.39 Å (4 O)", "from_the_defect_Å": 4.22, "in_the_perfect_film": "Ga at 1.88 Å (4 O), Ga at 1.91 Å (5 O), In at 2.17 Å (5 O)", "moved_from_there_Å": 0.21, "spin_in_s,_p_and_d": {"r²SCAN": "0.011 0.047 0.000", "LAK": "0.011 0.053 0.000", "HSE06": "0.012 0.047 0.000"}, "isotropic_coupling_MHz": {"r²SCAN": -103, "LAK": -101, "HSE06": -107}, "principal_values_MHz": {"r²SCAN": [-93, -93, -121], "LAK": [-92, -92, -120], "HSE06": [-97, -98, -127]}}, {"nucleus": "⁶⁹Ga of atom 62", "neighbours": "O at 1.83, 1.84 and 1.88 Å; H at 1.58 Å; nearest metal Ga at 2.97 Å", "from_the_defect_Å": 1.58, "in_the_perfect_film": "O at 1.83, 1.83, 1.84 and 1.89 Å; nearest metal Ga at 2.93 Å", "moved_from_there_Å": 0.1, "spin_in_s,_p_and_d": {"r²SCAN": "0.009 0.012 0.001", "LAK": "0.011 0.013 0.001", "HSE06": "0.009 0.011 0.001"}, "isotropic_coupling_MHz": {"r²SCAN": 178, "LAK": 198, "HSE06": 174}, "principal_values_MHz": {"r²SCAN": [171, 171, 194], "LAK": [190, 190, 215], "HSE06": [167, 167, 188]}}, {"nucleus": "¹¹⁵In of atom 30", "neighbours": "O at 2.09, 2.18, 2.19, 2.21, 2.22 and 2.42 Å; nearest metal Ga at 3.15 Å", "from_the_defect_Å": 4.11, "in_the_perfect_film": "O at 2.12, 2.14, 2.19, 2.20, 2.22 and 2.32 Å; nearest metal Ga at 3.14 Å", "moved_from_there_Å": 0.11, "spin_in_s,_p_and_d": {"r²SCAN": "0.005 0.002 0.000", "LAK": "0.004 0.002 0.000", "HSE06": "0.004 0.002 0.000"}, "isotropic_coupling_MHz": {"r²SCAN": 158, "LAK": 123, "HSE06": 127}, "principal_values_MHz": {"r²SCAN": [155, 156, 162], "LAK": [121, 121, 128], "HSE06": [124, 125, 131]}}, {"nucleus": "¹¹⁵In of atom 13", "neighbours": "O at 2.08, 2.08, 2.09, 2.10 and 2.26 Å; nearest metal Ga at 3.29 Å", "from_the_defect_Å": 6.06, "in_the_perfect_film": "O at 2.08, 2.09, 2.11, 2.12 and 2.17 Å; nearest metal Ga at 3.30 Å", "moved_from_there_Å": 0.04, "spin_in_s,_p_and_d": {"r²SCAN": "0.004 0.001 0.000", "LAK": "0.003 0.001 0.000", "HSE06": "0.003 0.001 0.000"}, "isotropic_coupling_MHz": {"r²SCAN": 118, "LAK": 89, "HSE06": 91}, "principal_values_MHz": {"r²SCAN": [116, 116, 121], "LAK": [87, 87, 92], "HSE06": [89, 89, 94]}}], "ESR_pattern's_standard_deviation_mT": {"whole": {"r²SCAN": 750.6, "LAK": 794.4, "HSE06": 803.3}, "without_the_nucleus_that_adds_most": {"r²SCAN": 26.2, "LAK": 20.3, "HSE06": 19.9}}, "run_times": ["r²SCAN single point with spin, and hyperfine couplings, in VASP (180 atoms): 2,300 s on 16 vCPUs (AMD EPYC).", "LAK single point with spin, and hyperfine couplings, in VASP (180 atoms): 2,255 s on 16 vCPUs (AMD EPYC).", "HSE06 single point with spin, and hyperfine couplings, in VASP (180 atoms): 4,415 s on 32 vCPUs (AMD EPYC)."]}